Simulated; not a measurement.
{"formula": "SrCaU2O8", "space_group": "R-3m", "property": "elastic stiffness", "method": {"name": "r²SCAN, from the stresses under strains of about 1% with the atoms relaxed, at 0 K", "program": "dft", "known_error": "In our tests of r²SCAN on semiconductors and insulators without moments, the bulk modulus was typically 6% from the measured one (167 crystals), and the shear modulus 4%, mostly too high (57)."}, "notes": ["The constants are the independent ones, in Voigt's notation, with x along a and y in the plane of a and b.", "The first three moduli are a polycrystal's, as Hill's means of Reuss's and Voigt's bounds, and they give the sound speeds and the Debye temperature. The hydrostatic bulk modulus is a single crystal's, in the limit of zero pressure. The minimum conductivity is Cahill's estimate of what vibrations alone would carry in the same solid fully disordered, at high temperature, and isn't the crystal's.", "An elastically stable crystal can still have unstable vibrations.", "The values leave out spin–orbit coupling.", "The remaining notes are on the crystal's structure and ground state.", "Where empty 5f levels set the gap, that in r²SCAN can be far narrower than a hybrid functional's, and we haven't tested it against measurement.", "With spin–orbit coupling a gap in r²SCAN is usually too narrow, so it needn't be nearer the real one than the gap without."], "structure": {"cell": {"a": 3.898, "c": 36.173}, "sites": [["Sr", "3a", 0, 0, 0], ["Ca", "3b", 0, 0, 0.5], ["U", "6c", 0, 0, 0.2474], ["O", "6c", 0, 0, 0.0721], ["O", "6c", 0, 0, 0.1932], ["O", "6c", 0, 0, 0.302], ["O", "6c", 0, 0, 0.4335]], "relaxed_in": "r²SCAN", "starting_structure": "a calculated one from the Materials Project"}, "values": {"bulk_modulus_GPa": 150, "shear_modulus_GPa": 61.2, "young_modulus_GPa": 162, "poisson_ratio": 0.32, "elastically_stable": true, "elastic_constants_GPa": {"C11": 226, "C12": 144, "C13": 98.1, "C33": 227, "C44": 90.2, "C14": -15.6}, "density_g_per_cm3": 7.66, "hydrostatic_bulk_modulus_GPa": 150, "bulk_modulus_bounds_GPa": [150, 151], "shear_modulus_bounds_GPa": [55.5, 66.8], "universal_anisotropy_index": 1.0, "bulk_over_shear_modulus": 2.46, "young_moduli_along_x_y_z_GPa": [121, 121, 175], "linear_compressibilities_along_x_y_z_per_TPa": [1.99, 1.99, 2.69], "longitudinal_sound_speed_km_per_s": 5.5, "transverse_sound_speed_km_per_s": 2.83, "mean_sound_speed_km_per_s": 3.16, "debye_temperature_K": 399, "minimum_lattice_thermal_conductivity_W_per_m_K": 1.1}, "ground_state": {"method": "r²SCAN", "program": "dft", "energy_above_hull_meV_per_atom": 1, "magnetic_order": "none"}, "run_times": {"this_property": ["r²SCAN relaxation in a fixed cell for the elastic constants, 4 runs (12 atoms, 128 k-points): from 25 s (5 steps) to 52 s (4 steps) on 4 vCPUs, summing to 2.3 min.", "r²SCAN relaxation in a fixed cell for the elastic constants (12 atoms, 128 k-points, 2 steps): 7 s on 16 vCPUs (AMD EPYC).", "Together these used 11 vCPU-minutes."]}}